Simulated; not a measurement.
{"material": "amorphous Ti₆₁W₁₈Co₁₅Mo₆", "nominal_atomic_percent": {"Co": 15.0, "Mo": 6.0, "Ti": 61.0, "W": 18.0}, "how_its_cells_were_made": "The learned potential PET-OMat-S 1.0 cooled 6 melts of about 100 atoms (starting temperature 2000 to 2200 K) at 16 to 47 K/ps, with its pressure corrected to DFT's, to 45% of their starting temperature, and then to 300 K in a few ps. VASP, in r²SCAN at one k-point, with collinear spin from a ferromagnetic start, then relaxed each glass's atoms and volume at 0 K. So fast a quench leaves more disorder than a real glass has, and the composition may really crystallise or unmix.", "cell": "Number 5 of 6. One cell's values scatter about the glass's.", "atoms_in_the_cell": {"Co": 14, "Mo": 6, "Ti": 60, "W": 18}, "structure": {"method": "A learned potential's quench, relaxed in r²SCAN by VASP.", "cubic_cell_side_angstrom": 11.569, "positions_angstrom": {"Co": [[3.94, 6.99, 10.48], [9.38, 6.62, 3.65], [7.67, 11.26, 2.19], [6.28, 4.22, 4.68], [2.05, 3.42, 6.76], [3.06, 1.56, 8.47], [5.42, 10.03, 2.06], [1.13, 0.91, 2.04], [10.98, 4.71, 3.18], [6.03, 3.3, 2.12], [7.26, 5.08, 0.72], [6.78, 9.08, 5.67], [2.16, 10.47, 6.21], [5.99, 11.57, 11.5]], "Mo": [[6.61, 1.41, 5.98], [11.43, 8.2, 0.19], [3.23, 9.07, 2.53], [10.48, 2.22, 3.84], [5.02, 4.82, 0.01], [2.46, 4.46, 0.13]], "Ti": [[5.56, 1.49, 8.44], [8.12, 1.71, 8.95], [5.19, 6.12, 5.64], [5.59, 0.88, 2.05], [0.08, 7.3, 2.7], [4.47, 5.13, 2.67], [9.12, 8.62, 7.65], [6.61, 3.94, 9.67], [0.55, 5.95, 5.11], [7.28, 9.27, 0.71], [4.75, 3.75, 6.98], [5.45, 7.14, 1.2], [3.95, 11.32, 9.86], [9.1, 8.97, 10.41], [7.9, 6.04, 8.28], [3.23, 8.72, 8.62], [2.92, 11.42, 3.84], [1.55, 11.07, 8.52], [2.4, 7.14, 1.01], [2.94, 3.92, 9.13], [2.91, 6.16, 7.05], [7.75, 8.72, 3.38], [4.86, 2.41, 4.12], [9.86, 0.82, 1.89], [11.44, 5.63, 0.56], [9.19, 3.95, 1.86], [0.26, 2.85, 1.25], [3.53, 1.4, 6.16], [9.89, 9.57, 2.11], [9.01, 4.44, 4.78], [1.6, 6.67, 9.87], [3.19, 11.49, 0.93], [9.96, 11.38, 8.84], [3.77, 8.73, 5.83], [5.86, 10.99, 4.48], [0.37, 2.16, 8.51], [7.7, 6.88, 5.59], [0.87, 0.98, 6.18], [7.46, 3.7, 6.88], [6.9, 7.1, 10.44], [11.52, 11.29, 11.26], [5.1, 5.93, 8.68], [5.38, 8.11, 3.74], [4.62, 2.22, 11.08], [8.97, 4.72, 10.77], [6.9, 10.57, 9.52], [6.03, 8.4, 7.86], [4.76, 10.78, 7.29], [3.19, 2.61, 1.88], [8.95, 6.94, 1.12], [1.16, 9.05, 4.55], [11.27, 3.51, 5.98], [9.49, 1.47, 6.31], [8.78, 11.08, 4.37], [1.54, 2.41, 4.0], [7.74, 2.1, 3.62], [7.12, 5.75, 3.02], [7.43, 2.28, 0.42], [4.74, 9.14, 11.23], [0.65, 8.01, 7.1]], "W": [[0.23, 4.08, 10.19], [11.5, 9.11, 9.24], [0.58, 5.15, 7.84], [11.5, 11.34, 4.06], [9.96, 6.13, 6.64], [2.88, 6.94, 4.03], [1.7, 4.91, 2.65], [10.41, 6.67, 9.44], [9.73, 3.86, 8.3], [2.13, 9.47, 10.91], [0.99, 10.0, 1.88], [10.02, 2.1, 10.83], [7.76, 10.9, 6.99], [10.86, 10.45, 6.54], [3.21, 4.33, 4.91], [1.88, 1.75, 10.85], [8.74, 11.44, 11.35], [10.09, 8.47, 5.03]]}}, "density": {"method": "The volume that VASP's r²SCAN gave after the learned potential's quench.", "known_error": "Against 31 measured amorphous metals it was 3% high on average, and its root-mean-square error in a change was 9%.", "g_per_cm3": 8.13}}